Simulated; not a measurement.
{"series": "Fluorite oxides with 2 Y on cation sites and 1 anion vacancy, in a cell of 32 formula units, as a (001) film at +1% strain", "what_changes": "the host", "about": "These values are gathered from the members' own records, and the series may have further members that aren't given here. A pair of members is compared in the methods that have both. The methods disagree on it if two put it in opposite orders, each by more than any stated margin, and it's otherwise too close to tell if one is within that margin. Signs are counted likewise. A percentage is null where the mean size is within the margin. Agreement between methods doesn't show that they're right.", "quantities": [{"quantity": "the monoclinic (P2₁/c) phase's energy over that of the polar phase in the film's named orientation, in meV per formula unit", "methods_and_checks": ["DFT, from structures that the learned potential PET-MAD proposed. Each semilocal functional has its own relaxations, and any other method is a single point on those of r²SCAN+rVV10. A film is a bulk cell, strained from its own composition's stress-free polar phase. This phase takes its lowest orientation on that plane in r²SCAN+rVV10, while the polar one that it's set against isn't turned. The other methods mostly keep that orientation, which needn't be their lowest. The nearest checks against measurements follow, for r²SCAN+rVV10. The tetragonal phase's energy over the monoclinic's at 0 K, against the heats of that change in hot HfO2 and ZrO2: 28% too high on 2 values (mark 30%); the change is 98% off. This missed our marks. Whether the dopants with which one lab found a high remanent polarisation (Y, La, Sr, Ba, Nd, Sm and Er) favour polar over monoclinic HfO2, at 6.25%, more than those with a low one (Al, Ga, In, Mg, Co and Ni): 42 of 42 pairs go the right way. This met our marks. The order within either group wasn't tested. Which way HfO2's phases move with more Y, Sr, Ba, Mg or Ce, against experiment: 5 of 6 go the right way. This met our marks. The wrong one is Mg's."], "members": [{"member": "Hf0.5Zr0.5O2", "r²SCAN+rVV10": -25.6, "r²SCAN": -39.7, "PBEsol": -43.3, "LDA": -32.2, "HSE06": -49.5}, {"member": "HfO2", "r²SCAN+rVV10": -31.9, "r²SCAN": -44.7, "PBEsol": -47.6, "LDA": -38.5, "HSE06": -51.0}, {"member": "ZrO2", "r²SCAN+rVV10": -23.7, "r²SCAN": -37.0, "PBEsol": -41.9, "LDA": -30.2, "HSE06": -49.2}], "agreement": {"margin": 2.0, "all methods": {"on_each_member's_sign": {"agree": 3, "disagree": 0}, "on_each_pair's_order": {"agree": 0, "disagree": 0, "too_close_to_tell": 3}}, "r²SCAN against r²SCAN+rVV10": {"on_each_member's_sign": {"agree": 3, "disagree": 0}, "on_each_pair's_order": {"agree": 2, "disagree": 0, "too_close_to_tell": 1}, "mean_difference": -13.4, "mean_absolute_difference_as_percent_of_the_mean_size": 49.5, "mean_absolute_difference_in_changes_between_members_as_percent_of_their_mean_size": 15.9}, "PBEsol against r²SCAN+rVV10": {"on_each_member's_sign": {"agree": 3, "disagree": 0}, "on_each_pair's_order": {"agree": 2, "disagree": 0, "too_close_to_tell": 1}, "mean_difference": -17.2, "mean_absolute_difference_as_percent_of_the_mean_size": 63.5, "mean_absolute_difference_in_changes_between_members_as_percent_of_their_mean_size": 30.5}, "LDA against r²SCAN+rVV10": {"on_each_member's_sign": {"agree": 3, "disagree": 0}, "on_each_pair's_order": {"agree": 2, "disagree": 0, "too_close_to_tell": 1}, "mean_difference": -6.57, "mean_absolute_difference_as_percent_of_the_mean_size": 24.3, "mean_absolute_difference_in_changes_between_members_as_percent_of_their_mean_size": 1.2}, "HSE06 against r²SCAN+rVV10": {"on_each_member's_sign": {"agree": 3, "disagree": 0}, "on_each_pair's_order": {"agree": 0, "disagree": 0, "too_close_to_tell": 3}, "mean_difference": -22.8, "mean_absolute_difference_as_percent_of_the_mean_size": 84.4, "mean_absolute_difference_in_changes_between_members_as_percent_of_their_mean_size": 78.0}}}, {"quantity": "the tetragonal (P4₂/nmc) phase's energy over that of the polar phase in the film's named orientation, in meV per formula unit", "methods_and_checks": ["DFT, from structures that the learned potential PET-MAD proposed. Each semilocal functional has its own relaxations, and any other method is a single point on those of r²SCAN+rVV10. A film is a bulk cell, strained from its own composition's stress-free polar phase. This phase takes its lowest orientation on that plane in r²SCAN+rVV10, while the polar one that it's set against isn't turned. The other methods mostly keep that orientation, which needn't be their lowest. The nearest checks against measurements follow, for r²SCAN+rVV10. The tetragonal phase's energy over the monoclinic's at 0 K, against the heats of that change in hot HfO2 and ZrO2: 28% too high on 2 values (mark 30%); the change is 98% off. This missed our marks. Whether the dopants with which one lab found a high remanent polarisation (Y, La, Sr, Ba, Nd, Sm and Er) favour polar over monoclinic HfO2, at 6.25%, more than those with a low one (Al, Ga, In, Mg, Co and Ni): 42 of 42 pairs go the right way. This met our marks. The order within either group wasn't tested. Which way HfO2's phases move with more Y, Sr, Ba, Mg or Ce, against experiment: 5 of 6 go the right way. This met our marks. The wrong one is Mg's."], "members": [{"member": "Hf0.5Zr0.5O2", "note": "Its own record lists a doubt. The cell that is listed as tetragonal is so only on average. It has distorted with the cell's own period, and only 38% of the Hf and Zr that could have eight bonds keep them. An undistorted tetragonal phase would lie higher.", "r²SCAN+rVV10": 31.3, "r²SCAN": 30.3, "PBEsol": 29.7, "LDA": 26.9, "HSE06": 29.9}, {"member": "HfO2", "note": "Its own record lists a doubt. The cell that is listed as tetragonal is so only on average. It has distorted with the cell's own period, and only 19% of the Hf and Zr that could have eight bonds keep them. An undistorted tetragonal phase would lie higher.", "r²SCAN+rVV10": 38.2, "r²SCAN": 29.2, "PBEsol": 31.2, "LDA": 38.7, "HSE06": 26.8}, {"member": "ZrO2", "note": "Its own record lists a doubt. Of the Hf and Zr that could have eight bonds in the tetragonal cell, fewer keep them in r²SCAN (23%) than in r²SCAN+rVV10 (95%). So that cell has distorted there, and part of the difference between the functionals is one of structure.", "r²SCAN+rVV10": 15.7, "PBEsol": 18.0, "LDA": 8.8, "HSE06": 21.7}]}, {"quantity": "the best-oriented polar phase's energy over that of the polar phase in the film's named orientation, in meV per formula unit", "methods_and_checks": ["DFT, from structures that the learned potential PET-MAD proposed. Each semilocal functional has its own relaxations, and any other method is a single point on those of r²SCAN+rVV10. A film is a bulk cell, strained from its own composition's stress-free polar phase. This phase takes its lowest orientation on that plane in r²SCAN+rVV10, while the polar one that it's set against isn't turned. The other methods mostly keep that orientation, which needn't be their lowest. The nearest checks against measurements follow, for r²SCAN+rVV10. The tetragonal phase's energy over the monoclinic's at 0 K, against the heats of that change in hot HfO2 and ZrO2: 28% too high on 2 values (mark 30%); the change is 98% off. This missed our marks. Whether the dopants with which one lab found a high remanent polarisation (Y, La, Sr, Ba, Nd, Sm and Er) favour polar over monoclinic HfO2, at 6.25%, more than those with a low one (Al, Ga, In, Mg, Co and Ni): 42 of 42 pairs go the right way. This met our marks. The order within either group wasn't tested. Which way HfO2's phases move with more Y, Sr, Ba, Mg or Ce, against experiment: 5 of 6 go the right way. This met our marks. The wrong one is Mg's."], "members": [{"member": "Hf0.5Zr0.5O2", "r²SCAN+rVV10": -5.5, "r²SCAN": -5.4, "PBEsol": -5.2, "LDA": -5.1, "HSE06": -4.4}, {"member": "HfO2", "r²SCAN+rVV10": -5.9, "r²SCAN": -5.7, "PBEsol": -5.4, "LDA": -5.4, "HSE06": -2.9}, {"member": "ZrO2", "r²SCAN+rVV10": -5.3, "r²SCAN": -5.2, "PBEsol": -4.9, "LDA": -4.9, "HSE06": -5.8}], "agreement": {"margin": 2.0, "all methods": {"on_each_member's_sign": {"agree": 3, "disagree": 0}, "on_each_pair's_order": {"agree": 0, "disagree": 0, "too_close_to_tell": 3}}, "r²SCAN against r²SCAN+rVV10": {"on_each_member's_sign": {"agree": 3, "disagree": 0}, "on_each_pair's_order": {"agree": 0, "disagree": 0, "too_close_to_tell": 3}, "mean_difference": 0.133, "mean_absolute_difference_as_percent_of_the_mean_size": 2.4, "mean_absolute_difference_in_changes_between_members_as_percent_of_their_mean_size": null}, "PBEsol against r²SCAN+rVV10": {"on_each_member's_sign": {"agree": 3, "disagree": 0}, "on_each_pair's_order": {"agree": 0, "disagree": 0, "too_close_to_tell": 3}, "mean_difference": 0.4, "mean_absolute_difference_as_percent_of_the_mean_size": 7.2, "mean_absolute_difference_in_changes_between_members_as_percent_of_their_mean_size": null}, "LDA against r²SCAN+rVV10": {"on_each_member's_sign": {"agree": 3, "disagree": 0}, "on_each_pair's_order": {"agree": 0, "disagree": 0, "too_close_to_tell": 3}, "mean_difference": 0.433, "mean_absolute_difference_as_percent_of_the_mean_size": 7.8, "mean_absolute_difference_in_changes_between_members_as_percent_of_their_mean_size": null}, "HSE06 against r²SCAN+rVV10": {"on_each_member's_sign": {"agree": 3, "disagree": 0}, "on_each_pair's_order": {"agree": 0, "disagree": 0, "too_close_to_tell": 3}, "mean_difference": 1.2, "mean_absolute_difference_as_percent_of_the_mean_size": 27.5, "mean_absolute_difference_in_changes_between_members_as_percent_of_their_mean_size": null}}}, {"quantity": "the polar phase's gap, in eV", "methods_and_checks": ["DFT, from structures that the learned potential PET-MAD proposed. Each semilocal functional has its own relaxations, and any other method is a single point on those of r²SCAN+rVV10. A film is a bulk cell, strained from its own composition's stress-free polar phase. The gap counts a defect's level. The nearest checks against measurements follow. The HSE06 gap, against a film of Hf0.5Zr0.5O2: 6% too high on 1 value (mark 10%). This met our marks."], "members": [{"member": "Hf0.5Zr0.5O2", "r²SCAN+rVV10": 3.78, "r²SCAN": 3.86, "PBEsol": 3.39, "LDA": 3.35, "HSE06": 4.89}, {"member": "HfO2", "r²SCAN+rVV10": 3.82, "r²SCAN": 3.91, "PBEsol": 3.43, "LDA": 3.38, "HSE06": 4.94}, {"member": "ZrO2", "r²SCAN+rVV10": 3.72, "r²SCAN": 3.8, "PBEsol": 3.34, "LDA": 3.3, "HSE06": 4.82}], "agreement": {"margin": 0.03, "all methods": {"on_each_member's_sign": {"agree": 3, "disagree": 0}, "on_each_pair's_order": {"agree": 2, "disagree": 0, "too_close_to_tell": 1}}, "r²SCAN against r²SCAN+rVV10": {"on_each_member's_sign": {"agree": 3, "disagree": 0}, "on_each_pair's_order": {"agree": 3, "disagree": 0}, "mean_difference": 0.0833, "mean_absolute_difference_as_percent_of_the_mean_size": 2.2, "mean_absolute_difference_in_changes_between_members_as_percent_of_their_mean_size": 10.0}, "PBEsol against r²SCAN+rVV10": {"on_each_member's_sign": {"agree": 3, "disagree": 0}, "on_each_pair's_order": {"agree": 3, "disagree": 0}, "mean_difference": -0.387, "mean_absolute_difference_as_percent_of_the_mean_size": 10.2, "mean_absolute_difference_in_changes_between_members_as_percent_of_their_mean_size": 10.0}, "LDA against r²SCAN+rVV10": {"on_each_member's_sign": {"agree": 3, "disagree": 0}, "on_each_pair's_order": {"agree": 2, "disagree": 0, "too_close_to_tell": 1}, "mean_difference": -0.43, "mean_absolute_difference_as_percent_of_the_mean_size": 11.4, "mean_absolute_difference_in_changes_between_members_as_percent_of_their_mean_size": 20.0}, "HSE06 against r²SCAN+rVV10": {"on_each_member's_sign": {"agree": 3, "disagree": 0}, "on_each_pair's_order": {"agree": 3, "disagree": 0}, "mean_difference": 1.11, "mean_absolute_difference_as_percent_of_the_mean_size": 29.4, "mean_absolute_difference_in_changes_between_members_as_percent_of_their_mean_size": 20.0}}}, {"quantity": "the barrier to uniform reversal by the tetragonal structure, in meV per formula unit", "methods_and_checks": ["DFT, from structures that the learned potential PET-MAD proposed. Each semilocal functional has its own relaxations, and any other method is a single point on those of r²SCAN+rVV10. A film is a bulk cell, strained from its own composition's stress-free polar phase. A barrier is its top over the starting state, so it leaves out the larger climb from any lower structure on the way. Barriers have no measured values. The nearest checks against measurements follow, for r²SCAN+rVV10. The steepest slope of a uniform reversal's energy against its polarisation, on the route where it's least, against the coercive fields along c of (111) HfO2 films with Ce, Y or Zr: 7.7 times as large on 5 values (mark 50%). This missed our marks. Films switch by nuclei and moving walls."], "members": [{"member": "Hf0.5Zr0.5O2", "note": "Its own record lists a doubt. In r²SCAN the band by the tetragonal structure settled on another way than in r²SCAN+rVV10, so its top (49.5 meV per formula unit) isn't counted as this route's barrier. In PBEsol the band by the tetragonal structure settled on another way than in r²SCAN+rVV10, so its top (48.7 meV per formula unit) isn't counted as this route's barrier.", "r²SCAN+rVV10": 50.1, "LDA": 46.9, "HSE06": 49.7}, {"member": "HfO2", "note": "Its own record lists a doubt. In r²SCAN the band by the tetragonal structure settled on another way than in r²SCAN+rVV10, so its top (65.4 meV per formula unit) isn't counted as this route's barrier.", "r²SCAN+rVV10": 70.7, "PBEsol": 66.9, "LDA": 66.2, "HSE06": 68.0}, {"member": "ZrO2", "r²SCAN+rVV10": 34.1, "r²SCAN": 33.6, "PBEsol": 34.8, "LDA": 32.5, "HSE06": 34.6}], "agreement": {"margin": 2.0, "all methods": {"on_each_member's_sign": {"agree": 3, "disagree": 0}, "on_each_pair's_order": {"agree": 3, "disagree": 0}}, "LDA against r²SCAN+rVV10": {"on_each_member's_sign": {"agree": 3, "disagree": 0}, "on_each_pair's_order": {"agree": 3, "disagree": 0}, "mean_difference": -3.1, "mean_absolute_difference_as_percent_of_the_mean_size": 6.0, "mean_absolute_difference_in_changes_between_members_as_percent_of_their_mean_size": 7.9}, "HSE06 against r²SCAN+rVV10": {"on_each_member's_sign": {"agree": 3, "disagree": 0}, "on_each_pair's_order": {"agree": 3, "disagree": 0}, "mean_difference": -0.867, "mean_absolute_difference_as_percent_of_the_mean_size": 2.3, "mean_absolute_difference_in_changes_between_members_as_percent_of_their_mean_size": 8.7}, "PBEsol against r²SCAN+rVV10": {"on_each_member's_sign": {"agree": 2, "disagree": 0}, "on_each_pair's_order": {"agree": 1, "disagree": 0}, "mean_difference": -1.55, "mean_absolute_difference_as_percent_of_the_mean_size": 4.3, "mean_absolute_difference_in_changes_between_members_as_percent_of_their_mean_size": 12.3}}}, {"quantity": "the barrier to uniform reversal across the cation planes, in meV per formula unit", "methods_and_checks": ["DFT, from structures that the learned potential PET-MAD proposed. Each semilocal functional has its own relaxations, and any other method is a single point on those of r²SCAN+rVV10. A film is a bulk cell, strained from its own composition's stress-free polar phase. A barrier is its top over the starting state, so it leaves out the larger climb from any lower structure on the way. Barriers have no measured values. The nearest checks against measurements follow, for r²SCAN+rVV10. The steepest slope of a uniform reversal's energy against its polarisation, on the route where it's least, against the coercive fields along c of (111) HfO2 films with Ce, Y or Zr: 7.7 times as large on 5 values (mark 50%). This missed our marks. Films switch by nuclei and moving walls."], "members": [{"member": "Hf0.5Zr0.5O2", "r²SCAN+rVV10": 150.9, "r²SCAN": 165.0, "PBEsol": 152.8, "LDA": 146.7, "HSE06": 183.7}, {"member": "HfO2", "r²SCAN+rVV10": 167.1, "r²SCAN": 181.4, "PBEsol": 167.5, "LDA": 161.8, "HSE06": 198.1}, {"member": "ZrO2", "r²SCAN+rVV10": 137.5, "r²SCAN": 151.9, "PBEsol": 140.5, "LDA": 134.2, "HSE06": 172.7}], "agreement": {"margin": 2.0, "all methods": {"on_each_member's_sign": {"agree": 3, "disagree": 0}, "on_each_pair's_order": {"agree": 3, "disagree": 0}}, "r²SCAN against r²SCAN+rVV10": {"on_each_member's_sign": {"agree": 3, "disagree": 0}, "on_each_pair's_order": {"agree": 3, "disagree": 0}, "mean_difference": 14.3, "mean_absolute_difference_as_percent_of_the_mean_size": 9.4, "mean_absolute_difference_in_changes_between_members_as_percent_of_their_mean_size": 1.0}, "PBEsol against r²SCAN+rVV10": {"on_each_member's_sign": {"agree": 3, "disagree": 0}, "on_each_pair's_order": {"agree": 3, "disagree": 0}, "mean_difference": 1.77, "mean_absolute_difference_as_percent_of_the_mean_size": 1.2, "mean_absolute_difference_in_changes_between_members_as_percent_of_their_mean_size": 8.8}, "LDA against r²SCAN+rVV10": {"on_each_member's_sign": {"agree": 3, "disagree": 0}, "on_each_pair's_order": {"agree": 3, "disagree": 0}, "mean_difference": -4.27, "mean_absolute_difference_as_percent_of_the_mean_size": 2.8, "mean_absolute_difference_in_changes_between_members_as_percent_of_their_mean_size": 6.8}, "HSE06 against r²SCAN+rVV10": {"on_each_member's_sign": {"agree": 3, "disagree": 0}, "on_each_pair's_order": {"agree": 3, "disagree": 0}, "mean_difference": 33.0, "mean_absolute_difference_as_percent_of_the_mean_size": 21.7, "mean_absolute_difference_in_changes_between_members_as_percent_of_their_mean_size": 14.2}}}, {"quantity": "the barrier on the lowest free path found, in meV per formula unit", "methods_and_checks": ["DFT, from structures that the learned potential PET-MAD proposed. Each semilocal functional has its own relaxations, and any other method is a single point on those of r²SCAN+rVV10. A film is a bulk cell, strained from its own composition's stress-free polar phase. A barrier is its top over the starting state, so it leaves out the larger climb from any lower structure on the way. On a free path the rows of atoms needn't reverse in step, so its barrier depends on the cell's size. The main method is r²SCAN+rVV10. The other methods have only the saddle that is highest in the main one. Barriers have no measured values. The nearest checks against measurements follow, for r²SCAN+rVV10. The steepest slope of a uniform reversal's energy against its polarisation, on the route where it's least, against the coercive fields along c of (111) HfO2 films with Ce, Y or Zr: 7.7 times as large on 5 values (mark 50%). This missed our marks. Films switch by nuclei and moving walls."], "members": [{"member": "Hf0.5Zr0.5O2", "note": "No value, for a reason that its own record gives."}, {"member": "HfO2", "note": "Its own record lists a doubt. In PET-MAD the free path passes through a structure 38 meV per formula unit below both polar states. The barrier that is given counts from the start, and the climb out of that structure is larger.", "r²SCAN+rVV10": 23.7, "r²SCAN": 16.7, "PBEsol": 20.7, "LDA": 28.7, "HSE06": 16.8}, {"member": "ZrO2", "note": "Its own record lists a doubt. The structure found as the free path's top lies no higher than an end of its path in HSE06 (10.0 meV per formula unit), so it's no top there, and isn't given as a barrier.", "r²SCAN+rVV10": 21.0, "r²SCAN": 15.2, "PBEsol": 18.3, "LDA": 24.9}], "agreement": {"margin": 2.0, "all methods": {"on_each_member's_sign": {"agree": 2, "disagree": 0}, "on_each_pair's_order": {"agree": 0, "disagree": 0, "too_close_to_tell": 1}}, "r²SCAN against r²SCAN+rVV10": {"on_each_member's_sign": {"agree": 2, "disagree": 0}, "on_each_pair's_order": {"agree": 0, "disagree": 0, "too_close_to_tell": 1}, "mean_difference": -6.4, "mean_absolute_difference_as_percent_of_the_mean_size": 28.6, "mean_absolute_difference_in_changes_between_members_as_percent_of_their_mean_size": 44.4}, "PBEsol against r²SCAN+rVV10": {"on_each_member's_sign": {"agree": 2, "disagree": 0}, "on_each_pair's_order": {"agree": 1, "disagree": 0}, "mean_difference": -2.85, "mean_absolute_difference_as_percent_of_the_mean_size": 12.8, "mean_absolute_difference_in_changes_between_members_as_percent_of_their_mean_size": 11.1}, "LDA against r²SCAN+rVV10": {"on_each_member's_sign": {"agree": 2, "disagree": 0}, "on_each_pair's_order": {"agree": 1, "disagree": 0}, "mean_difference": 4.45, "mean_absolute_difference_as_percent_of_the_mean_size": 19.9, "mean_absolute_difference_in_changes_between_members_as_percent_of_their_mean_size": 40.7}}}, {"quantity": "the polarisation that reverses by the tetragonal structure, in μC/cm²", "methods_and_checks": ["DFT, from structures that the learned potential PET-MAD proposed. Each semilocal functional has its own relaxations, and any other method is a single point on those of r²SCAN+rVV10. A film is a bulk cell, strained from its own composition's stress-free polar phase. The nearest checks against measurements follow, for r²SCAN+rVV10. The polarisation by the tetragonal route, against spontaneous ones inferred from Y-doped HfO2 films: 12% off on 3 values (mark 20%). This met our marks. That polarisation, against √3 times the remanent one of (111) HfO2 films with Ce, Y or Zr: 2.1 times as large on 5 values (mark 20%); the changes are 46% off; 2 of 2 go the right way. This missed our marks. A remanent value counts only the part of a film that is polar and switches."], "members": [{"member": "Hf0.5Zr0.5O2", "r²SCAN+rVV10": 45.5, "r²SCAN": 43.5, "PBEsol": 46.3, "LDA": 48.8}, {"member": "HfO2", "r²SCAN+rVV10": 46.0, "r²SCAN": 44.0, "PBEsol": 46.6, "LDA": 49.2}, {"member": "ZrO2", "r²SCAN+rVV10": 44.8, "r²SCAN": 42.6, "PBEsol": 45.8, "LDA": 48.1}], "agreement": {"margin": 0.3, "all methods": {"on_each_member's_sign": {"agree": 3, "disagree": 0}, "on_each_pair's_order": {"agree": 2, "disagree": 0, "too_close_to_tell": 1}}, "r²SCAN against r²SCAN+rVV10": {"on_each_member's_sign": {"agree": 3, "disagree": 0}, "on_each_pair's_order": {"agree": 3, "disagree": 0}, "mean_difference": -2.07, "mean_absolute_difference_as_percent_of_the_mean_size": 4.5, "mean_absolute_difference_in_changes_between_members_as_percent_of_their_mean_size": 16.7}, "PBEsol against r²SCAN+rVV10": {"on_each_member's_sign": {"agree": 3, "disagree": 0}, "on_each_pair's_order": {"agree": 2, "disagree": 0, "too_close_to_tell": 1}, "mean_difference": 0.8, "mean_absolute_difference_as_percent_of_the_mean_size": 1.8, "mean_absolute_difference_in_changes_between_members_as_percent_of_their_mean_size": 33.3}, "LDA against r²SCAN+rVV10": {"on_each_member's_sign": {"agree": 3, "disagree": 0}, "on_each_pair's_order": {"agree": 3, "disagree": 0}, "mean_difference": 3.27, "mean_absolute_difference_as_percent_of_the_mean_size": 7.2, "mean_absolute_difference_in_changes_between_members_as_percent_of_their_mean_size": 8.3}}}, {"quantity": "the polarisation that reverses across the cation planes, in μC/cm²", "methods_and_checks": ["DFT, from structures that the learned potential PET-MAD proposed. Each semilocal functional has its own relaxations, and any other method is a single point on those of r²SCAN+rVV10. A film is a bulk cell, strained from its own composition's stress-free polar phase. The nearest checks against measurements follow, for r²SCAN+rVV10. The polarisation by the tetragonal route, against spontaneous ones inferred from Y-doped HfO2 films: 12% off on 3 values (mark 20%). This met our marks. That polarisation, against √3 times the remanent one of (111) HfO2 films with Ce, Y or Zr: 2.1 times as large on 5 values (mark 20%); the changes are 46% off; 2 of 2 go the right way. This missed our marks. A remanent value counts only the part of a film that is polar and switches."], "members": [{"member": "Hf0.5Zr0.5O2", "r²SCAN+rVV10": 67.6, "r²SCAN": 69.1, "PBEsol": 67.3, "LDA": 66.7}, {"member": "HfO2", "r²SCAN+rVV10": 68.3, "r²SCAN": 69.7, "PBEsol": 67.9, "LDA": 67.2}, {"member": "ZrO2", "r²SCAN+rVV10": 67.6, "r²SCAN": 69.3, "PBEsol": 67.3, "LDA": 66.7}], "agreement": {"margin": 0.3, "all methods": {"on_each_member's_sign": {"agree": 3, "disagree": 0}, "on_each_pair's_order": {"agree": 2, "disagree": 0, "too_close_to_tell": 1}}, "r²SCAN against r²SCAN+rVV10": {"on_each_member's_sign": {"agree": 3, "disagree": 0}, "on_each_pair's_order": {"agree": 2, "disagree": 0, "too_close_to_tell": 1}, "mean_difference": 1.53, "mean_absolute_difference_as_percent_of_the_mean_size": 2.3, "mean_absolute_difference_in_changes_between_members_as_percent_of_their_mean_size": 42.9}, "PBEsol against r²SCAN+rVV10": {"on_each_member's_sign": {"agree": 3, "disagree": 0}, "on_each_pair's_order": {"agree": 2, "disagree": 0, "too_close_to_tell": 1}, "mean_difference": -0.333, "mean_absolute_difference_as_percent_of_the_mean_size": 0.5, "mean_absolute_difference_in_changes_between_members_as_percent_of_their_mean_size": 14.3}, "LDA against r²SCAN+rVV10": {"on_each_member's_sign": {"agree": 3, "disagree": 0}, "on_each_pair's_order": {"agree": 2, "disagree": 0, "too_close_to_tell": 1}, "mean_difference": -0.967, "mean_absolute_difference_as_percent_of_the_mean_size": 1.4, "mean_absolute_difference_in_changes_between_members_as_percent_of_their_mean_size": 28.6}}}]}